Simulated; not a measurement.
{"formula": "PbLa3VO8", "space_group": "Cmcm", "property": "relaxed structure and formation energy", "method": {"name": "r²SCAN", "program": "our DFT code", "known_error": "On oxides and halides in our tests, it missed measured formation enthalpies by 0.07 eV per atom and volumes by 1% on average. Its competing phases and elements may have used any of our builds. Put on one zero, their energies agreed within 0.13 meV per atom in nine of ten, but about one magnetic run in fifty ended in another state."}, "notes": ["A learned potential took the relaxation's first steps, and DFT finished it. No distortion of lower symmetry was looked for, except any that an order of spins or orbitals brings, so the crystal may be unstable against one.", "The values with spin–orbit coupling rest on a further run, with no atom moved. All the others leave it out. In our tests on six compounds, our DFT code and VASP differed by 0.01 eV per atom on average in the coupling's effect on the formation energy.", "The hull is built from a list of measured and predicted phases of these elements, in the same method. Most of those were relaxed by a learned potential and then loosely by DFT, which in a few left the potential's cell as it was.", "In our tests the cohesive energies of 22 transition metals missed by 0.4 eV per atom on average, and a compound carries its elements' errors in proportion.", "Without spin–orbit coupling, which lowers free atoms of Tl, Pb, Bi and Po, the cohesive energy is too high.", "A label such as La1 counts that element's sites, in the structure's order.", "Our list of phases has no other structure of this formula, so none was compared.", "In our tests on thirteen oxides of pentavalent V, the gap in r²SCAN was from 13% narrower than the measured one to 30% wider, and more often wider."], "values": {"formation_energy_eV_per_atom": -3.16, "energy_above_hull_meV_per_atom": 0, "cohesive_energy_eV_per_atom": 6.39, "band_gap_eV": 2.98, "gap_is_direct": false, "least_direct_gap_eV": 3.09, "density_g_per_cm3": 6.38, "volume_Å3_per_atom": 16.07, "magnetic_order": "none", "formation_energy_with_spin_orbit_eV_per_atom": -3.14, "band_gap_with_spin_orbit_eV": 2.99, "least_direct_gap_with_spin_orbit_eV": 3.07, "dimensions_of_bonding": 3, "is_polar": false, "nearest_neighbours_Å": {"V–O": 1.69, "Pb–O": 2.21, "La–O": 2.36}, "neighbours": {"Pb": "4 O (2 at 2.21 and 2 at 2.62 Å, the nearest two 83° apart) [PbO₄, with angles of 83, 99 and 156°]", "La1": "8 O (2 at 2.47, 4 at 2.49 and 2 at 2.77 Å) [LaO₈ cube]", "La2": "7 O at 2.36 to 2.83 Å", "V": "4 O (2 at 1.69 and 2 at 1.74 Å) [VO₄ tetrahedron, angles 104 to 110°]", "O1": "4 La (2 at 2.36 and 2 at 2.49 Å)", "O2": "1 V at 1.69 Å, 1 Pb at 2.62 Å and 1 La at 2.83 Å", "O3": "1 V at 1.74 Å and 3 La (2 at 2.63 and 1 at 2.77 Å)", "O4": "1 Pb at 2.21 Å and 3 La (2 at 2.41 and 1 at 2.47 Å)"}, "shortest_distances_of_other_pairs_Å": {"La–V": 3.47, "Pb–V": 3.47, "Pb–La": 3.66, "La–La": 3.76}, "lowest_mixture_of_other_formulas": [{"formula": "LaVO4", "space_group": "I4_1/amd", "share_of_atoms": 0.462, "formation_energy_eV_per_atom": -3.287, "structure_is_from": "the Materials Project"}, {"formula": "La2O3", "space_group": "P-3m1", "share_of_atoms": 0.288, "formation_energy_eV_per_atom": -3.683, "structure_is_from": "the Materials Project"}, {"formula": "Pb4La2O7", "space_group": "P-1", "share_of_atoms": 0.25, "formation_energy_eV_per_atom": -2.211}], "energy_above_that_mixture_meV_per_atom": -28}, "measured": ["Measured at 293 K: a = 5.886 Å, b = 17.938 Å and c = 7.908 Å (Colmont et al., Journal of Solid State Chemistry, 2018; COD 1561192). The relaxed volume is the same. In the measured cell, the relaxed fractional coordinates put every atom within 0.03 Å of its measured place.", "Measured: volume 16.06 Å³/atom (293 K, diffraction).", "Measured: volume 15.94 Å³/atom (100 K, diffraction)."], "structure": {"cell": {"a": 5.879, "b": 17.956, "c": 7.913}, "sites": [["Pb", "4c", 0, 0.2103, 0.25], ["La", "4c", 0, 0.0067, 0.25], ["La", "8f", 0, 0.3954, 0.5115], ["V", "4c", 0, 0.8133, 0.25], ["O", "8e", 0.2577, 0, 0], ["O", "8f", 0, 0.2404, 0.5742], ["O", "8g", 0.234, 0.8727, 0.25], ["O", "8g", 0.2479, 0.118, 0.25]], "relaxed_in": "r²SCAN", "before_relaxation": {"source": "a measured one from the Crystallography Open Database", "space_group": "Cmcm", "cell": {"a": 5.886, "b": 17.938, "c": 7.908}, "sites": [["Pb", "4c", 0, 0.2101, 0.25], ["La", "4c", 0, 0.0067, 0.25], ["La", "8f", 0, 0.395, 0.5107], ["V", "4c", 0, 0.8125, 0.25], ["O", "8e", 0.257, 0, 0], ["O", "8f", 0, 0.2416, 0.5748], ["O", "8g", 0.2361, 0.8725, 0.25], ["O", "8g", 0.2474, 0.1188, 0.25]]}}, "notes_on_the_results": {"notes": ["Through its 4 O, Pb shares an edge with 1 La, and corners with 6 La and 2 V. Through its 8 O, La1 shares edges with 1 Pb, 10 La and 1 V. Through its 7 O, La2 shares edges with 7 La, and corners with 3 Pb and 3 V. Through its 4 O, V shares an edge with 1 La, and corners with 2 Pb and 6 La.", "The formation energy is relative to fcc Pb, double hcp La, bcc V and O₂ molecules.", "The LaVO₄ in the mixture lies 10 meV per atom below a measured form, which is in space group P2_1/c (COD 2300278).", "The relaxed crystal is itself among the listed phases, and the Materials Project or the COD lists a sample in its space group.", "No moments survive from a start with parallel spins.", "The band gap is indirect, from a point near k = (0.47, 0.08, 0.28) to the zone-boundary point k = (0, 0, 0.5). The least direct gap lies at a point near k = (0.49, 0.13, 0.45). Here k is in the reciprocal axes of the conventional cell."]}, "run_times": {"relaxation_and_ground_state": ["The learned potential PET-OMat, first guess at the structure, which DFT may not use (26 atoms): 8 s on 4 vCPUs (Intel Xeon).", "Our DFT code, r²SCAN single point, 2 runs (26 atoms, 24 k-points): 18 s and 42 s (spin-polarised) on 4 vCPUs (AMD EPYC).", "Our DFT code, r²SCAN single point (26 atoms, 120 k-points): 15 s on 16 vCPUs (AMD EPYC).", "Our DFT code, r²SCAN relaxation (26 atoms, 24 k-points, 7 steps): 18 s on 16 vCPUs (AMD EPYC).", "Our DFT code, r²SCAN single point with band energies, 4 runs (26 atoms, 24 k-points): from 12 s (bands at 22 k-points) to 18 s (bands at 46 k-points) on 16 vCPUs (AMD EPYC), summing to 62 s.", "Our DFT code, r²SCAN+SOC single point with band energies (26 atoms, 24 k-points, bands at 12 k-points): 25 s on 16 vCPUs (AMD EPYC).", "Together these used 37 vCPU-minutes."]}}